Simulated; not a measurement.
{"formula": "P", "space_group": "Cmce", "property": "doping limits", "method": {"name": "r²SCAN+rVV10 supercells of the charged native defects, at one k-point, corrected for their size, and set against HSE06's band edges", "program": "VASP 6.6.1, with our DFT code for the band edges and the permittivity, and pydefect 0.10.1 for the correction", "known_error": "Where two crystals' limits differed by 0.75 eV or more, the one with the lower value had reached the higher measured carrier density in 26 of 26 p-type pairs, mostly against three oxides, and 36 of 47 n-type ones, and in wide gaps the limits can be too hopeful by 0.7 eV or more."}, "notes": ["A limit is the Fermi level at which the first of these native defects costs nothing, and says nothing of whether a dopant dissolves or is shallow."], "caution": "The crystal's structure or ground state is in some doubt; see the notes after the results.", "values": {"host_band_gap_eV": 0.4, "p_type_limit_above_valence_band_eV": -1.47, "n_type_limit_below_conduction_band_eV": -0.95, "growth_for_these_limits": "that of the element itself"}, "structure": {"cell": {"a": 3.302, "b": 10.695, "c": 4.467}, "sites": [["P", "8f", 0, 0.0991, 0.0851]], "relaxed_in": "r²SCAN+rVV10", "starting_structure": "a measured one from the Crystallography Open Database"}, "ground_state": {"method": "r²SCAN+rVV10", "program": "our DFT code", "energy_above_hull_meV_per_atom": 0, "magnetic_order": "none"}, "notes_on_the_results": {"notes": ["The limits are from vacancies of P; interstitial P. Net charges are in brackets, with any spin. The elements' usual charges are no guide here, so each is taken with its electrons paired at growing charges of both signs, up to one that is too great for it, and beyond 4 only as far as its ions' full charges lead. Unpaired electrons are tried where one of those states has a level for them. A listed state needn't be the defect's stable one anywhere in the gap, and at a high charge may include carriers that the host traps beside it. A defect that rebuilds its bonds in a way that wasn't calculated may cost less, which would make a limit too hopeful. The supercell has 48 atoms, and its images lie 9.9 Å apart. There, at one mean-value k-point, away from Γ, VASP relaxed 38 defect structures with PBEsol, and then, with r²SCAN+rVV10, each defect's best at each charge that it held. A relaxation stops, often at its first step in the second functional, once it is predicted to gain under 4 meV more in the first or 8 meV in the second, and that gain is counted. One that runs out of steps may have up to 50 meV left. The size correction (after Kumagai and Oba) uses a static permittivity of 7.0 to 13.4 by axis, from our DFT code's perturbation theory with r²SCAN. That functional gives this crystal next to no gap, so the permittivity is a rough one, from a coarse k-mesh that avoids the points of high symmetry, and with the response to a field in HSE06.", "Aligned by the mean electrostatic potential, HSE06's valence-band top lies 0.24 eV below r²SCAN+rVV10's, and its conduction-band bottom 0.16 eV above r²SCAN+rVV10's, whose gap is 0.01 eV with the supercell's settings. Since its bands meet or nearly do, r²SCAN+rVV10's edges needn't be the same states as HSE06's, so whatever rests on them is rough.", "With r²SCAN+rVV10, VASP also ran the donors that would pin first in a larger supercell, of 96 atoms whose images lie 13.3 Å apart, but for interstitial P (3+), a carrier that was held in the first cell didn't stay localised there. So they all keep the first cell's energies, of which that state's is less sure than usual. With r²SCAN+rVV10, VASP also ran the acceptors that would pin first in a larger supercell, of 96 atoms whose images lie 13.3 Å apart, but for the P vacancy (2−, spin 1/2), a carrier that was held in the first cell didn't stay localised there. So they all keep the first cell's energies, of which that state's is less sure than usual.", "p-type limit: −1.47 eV, counted from the valence-band top into the gap, and so inside the band. Only with the Fermi level there would interstitial P (3+) cost nothing. This is with a chemical potential, counted from the element at 0 K, of 0.00 eV for P.", "In that growth, with the Fermi level at the valence-band top, the formation energies, in the order in which the donors would pin it, are 4.40 eV for interstitial P (3+), 3.43 eV for interstitial P (2+, spin 1/2), 2.29 eV for interstitial P (+) and 2.96 eV for the P vacancy (+). Where a defect costs more at a greater charge, by these energies it never takes that charge with the Fermi level in the gap. Interstitial P (3+) has 4 P at 2.21 to 2.63 Å.", "n-type limit: −0.95 eV, counted from the conduction-band bottom into the gap, and so inside the band. Only with the Fermi level there would the P vacancy (3−) cost nothing. This is in the same growth.", "In that growth, with the Fermi level at the conduction-band bottom, the formation energies, in the order in which the acceptors would pin it, are 2.85 eV for the P vacancy (3−), 2.00 eV for the P vacancy (2−, spin 1/2), 3.45 eV for interstitial P (3−), 2.69 eV for interstitial P (2−, spin 1/2), 1.43 eV for the P vacancy (−) and 2.03 eV for interstitial P (−). Where a defect costs more at a greater charge, by these energies it never takes that charge with the Fermi level in the gap. Around the P vacancy (3−), one P atom nearby moves 1.1 Å, to lie between two empty sites, and then has 2 P at 2.25 Å.", "The P vacancy (3+) and the P vacancy (2+) are left out, since each doesn't hold that charge here, and takes electrons from the valence band or from distant atoms. Whether a defect holds a charge was tested only in PBEsol or r²SCAN, so a state that is left out might be held with the Fermi level between r²SCAN's band edge and HSE06's. The p-type limit lies beyond r²SCAN's own band edge, so such a state could pin the Fermi level sooner. A hole or an electron in a wide orbital that is made of a band's own states is taken to move with that band's edge from r²SCAN to HSE06. The formation energies above include that change, which is 0.47 eV for the P vacancy (+) and 0.24 eV for interstitial P (2+, spin 1/2). Far inside a band, a charge state that wasn't calculated can form first. So may one that the defect doesn't hold at the band's edge. Such a limit can therefore be too hopeful, by up to about 1 eV.", "The remaining notes are on the crystal's structure and ground state.", "The ground state's bands, in r²SCAN+rVV10, touch or overlap only slightly, and that functional can close a real gap."]}, "run_times": {"this_property": ["Our DFT code, r²SCAN single point, 2 runs (4 atoms): 2 s (144 k-points) and 6 s (2,646 k-points) on 4 vCPUs (AMD EPYC).", "Our DFT code, r²SCAN single point with band energies, 3 runs (4 atoms): from 3 s (576 k-points, bands at 4 k-points) to 6 s (576 k-points, bands at 429 k-points) on 4 vCPUs (AMD EPYC), summing to 12 s.", "Our DFT code, r²SCAN single point with band energies (4 atoms, 576 k-points, bands at 1,475 k-points): 5 s on 16 vCPUs (AMD EPYC).", "Our DFT code, HSE06 single point with band energies, 2 runs (4 atoms, 300 k-points): 18 s (bands at 2 k-points) and 21 s (bands at 4 k-points) on 16 vCPUs (AMD EPYC).", "Our DFT code, r²SCAN DFPT permittivity and Born charges with their ground state, stopped by an error (4 atoms, 135 k-points): 3 s on 16 vCPUs (AMD EPYC).", "Our DFT code, HSE06 DFPT permittivity and Born charges with their ground state (4 atoms, 135 k-points): 2.9 min on 16 vCPUs (AMD EPYC).", "Our DFT code, r²SCAN DFPT Γ-point phonons with their ground state (4 atoms, 135 k-points): 45 s on 4 vCPUs (AMD EPYC).", "pydefect, finite-size charge corrections, 51 runs: 2 to 4 s each on 4 vCPUs (AMD EPYC), summing to 1.9 min.", "Its runs, timed or not, include those on the perfect crystal, and any on an element, but not those behind its hull of competing phases."]}}